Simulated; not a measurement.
{"stack_from_the_bottom_up": "Cu(001) | Si-terminated MoSi2(001)", "subject": "The electrical resistance and the adhesion of a clean, sharp join of two conductors, as at the floor of a via in a chip's wiring.", "series": ["Sharp joins of Cu and MoSi2 (what changes is their faces or their orientation, and with those the strains of the match)", "Sharp joins with Cu(001) (what changes is the other conductor, and with it the match of the lattices)", "Sharp joins with Si-terminated MoSi2(001) (what changes is the other conductor, and with it the match of the lattices)"], "method": {"structure": "Plane-wave PAW r²SCAN in our DFT code, at 0 K, with a smooth cutoff centred on 450 eV and no spin–orbit coupling. The slab has 95 atoms and 51 Å², with vacuum beyond it and a dipole correction. Its crystals share one plane lattice, at which each bulk was relaxed along the normal. Each lead's outer planes keep that bulk's spacing, and the upper ones move as one block. The rest was relaxed with 16 k-points in the plane and 0.2 eV of Gaussian smearing, with spin. The candidate forms were ranked without spin, and only the lowest few were tried with it.", "search": "The learned potentials PET-MAD-XS and PET-MAD proposed forms, in 450 relaxations and short anneals. Those varied each crystal's translation and twin, and the number of each lead's atoms at its face (by whole formula units), which come from or go to its bulk. 2 of 2 independent searches ended within 0.01 J/m² of PET-MAD's lowest. r²SCAN relaxed 5 forms, and the lowest that kept both leads' crystals whole is given. The faces, their terminations and orientation, and the repeat were chosen, and not searched. The interfaces were kept sharp, so mixing and reaction weren't tried.", "resistance": "Landauer transmission at zero bias between two semi-infinite perfect crystals, from plane-wave PAW DFT in our DFT code, in r²SCAN, PBEsol and LAK (the meta-GGA of Lebeda, Aschebrock and Kümmel), all on one structure. The junction's potential comes from a slab of 180 atoms, with about 15 Å or more of each crystal, k-points that span 38 Å or more, a Gaussian smearing of 0.1 eV and no search for lower electronic states. Each crystal's potential comes from a bulk run of its own. The plane waves fade out smoothly around 450 eV in r²SCAN, 360 eV in PBEsol and 570 eV in LAK. The conductance per area, G, is averaged over the electrons' energies at 300 K, with the atoms at rest, and is summed over 100 inequivalent k-points in r²SCAN, on a fixed mesh of 14×14. With G₁ and G₂ the perfect crystals' ballistic conductances, the specific resistance is 1/G − (1/G₁ + 1/G₂)/2, a formula that takes the arriving electrons' directions to be randomised. 1 fΩ m² is 10⁻¹⁵ Ω m².", "adhesion": "The work of adhesion parts two materials. A bare lead is left with a perfect, pure face, for which any atoms come from or go to its bulk. Each half keeps the stack's plane lattice, and was shaken and relaxed by r²SCAN, with no search for reconstructions. The energies are single points with 34 k-points and 0.15 eV of smearing, extrapolated to none, each with a search for lower electronic states, which tries other magnetic orders in r²SCAN only. PBEsol and RPBE use r²SCAN's structures, scaled evenly to their own mean volume of the two leads."}, "checks_and_errors": {"resistance": "This method missed its lab check. On sharp joins of 27 pairs of elemental metals, the main method differed from the resistances measured in cold, mostly sputtered multilayers by a factor of 1.8 on average, with 16 too high, and several off by over threefold. A magnet counted by a quarter of the sum of its two spins' resistances. Without the 4 pairs that mix most in those samples the mean factor was 1.6. Where two pairs' measurements differ by over 75%, it ordered them rightly 83% of the time. Through a layer of h-BN it was many orders of magnitude under the one measurement, whose transferred sheet may not have been in clean contact. We found no usable measurement for a conducting liner, a residue or a compound's join. As a second code, SIESTA with TBtrans repeated 88 of our smaller junctions in PBEsol, on the same structures and by the same formula. Of those, 53 had a liner or residue, and 81 were drawn at random. It gave no result on 2 more. It hadn't finished 2 more. Our DFT code's whole resistance differed from SIESTA's by a median 1.9%, and by at most 17%.", "adhesion": "Works of adhesion missed our lab check, on 12 similar pairs, nearly all with Cu. Clean cells at 0 K differed from the measurements, most of which were made hot, by 99% of their size on average (10 too high).", "our_tests_of_these_stacks": "In 12 stacks, longer leads with refined k-points moved the resistance by under 4%, but by 9% through graphene. In eight, denser k-points moved the work by under 1%. Relaxing 4 Å more of each lead moved the work by up to 3%, and the resistance by up to 4% in six joins and by 5, 9 and 21% through three crystalline films. In 12 joins drawn at random, a search of twice the effort from another seed found a form over 0.01 J/m² lower once, by 0.02 J/m². Another orientation can change both values far more. ", "limits": "A real join is often rough, mixed or contaminated. A small repeat has no widely spaced misfit dislocations, and fixes the crystals' orientation and strain."}, "layers_in_r²SCAN": {"lower Cu": {"crystal": "fcc", "surface_cells": 8, "principal_strains_in_the_plane_percent": [0.1, 0.1], "strain_along_the_normal_percent": -0.1}, "upper MoSi2": {"crystal": "C11b", "surface_cells": 5, "principal_strains_in_the_plane_percent": [-0.1, -0.1], "strain_along_the_normal_percent": 0.0, "least_angle_between_its_closest_rows_and_those_of_the_crystal_below_deg": 18}, "atoms_added_to_the_lower_and_the_upper_lead's_perfect_face": [-1, 0]}, "resistance": {"by_method": {"r²SCAN": {"specific_resistance_fOhm_m2": 37.2, "conductance_per_fOhm_m2": 0.02395, "perfect_crystal's_ballistic_conductance_per_fOhm_m2": {"lower Cu": 1.1, "upper MoSi2": 0.122}, "percent_of_channels_reflected": {"lower Cu": 97.8, "upper MoSi2": 80.4}, "percent_that_must_reflect_for_want_of_a_channel_at_the_same_wavevector_of_this_cell": {"lower Cu": 89.0, "upper MoSi2": 0.0}, "change_in_the_resistance_on_every_other_k_point_percent": -1.1}, "PBEsol": {"specific_resistance_fOhm_m2": 35.0, "conductance_per_fOhm_m2": 0.02564, "perfect_crystal's_ballistic_conductance_per_fOhm_m2": {"lower Cu": 1.11, "upper MoSi2": 0.14}, "percent_of_channels_reflected": {"lower Cu": 97.7, "upper MoSi2": 81.6}, "percent_that_must_reflect_for_want_of_a_channel_at_the_same_wavevector_of_this_cell": {"lower Cu": 87.0, "upper MoSi2": 0.0}, "change_in_the_resistance_on_every_other_k_point_percent": -1.0}, "LAK": {"specific_resistance_fOhm_m2": 42.2, "conductance_per_fOhm_m2": 0.02108, "perfect_crystal's_ballistic_conductance_per_fOhm_m2": {"lower Cu": 1.1, "upper MoSi2": 0.104}, "percent_of_channels_reflected": {"lower Cu": 98.1, "upper MoSi2": 79.8}, "percent_that_must_reflect_for_want_of_a_channel_at_the_same_wavevector_of_this_cell": {"lower Cu": 91.0, "upper MoSi2": 1.0}, "change_in_the_resistance_on_every_other_k_point_percent": -3.5}}, "range_across_methods_as_percent_of_their_mean": 19.0, "what_it_adds_to_a_via_of_10_by_10_nm_in_r²SCAN_ohm": 372, "specific_resistance_if_the_join_scattered_every_electron_at_random_from_r²SCAN's_leads_fOhm_m2": 4.55}, "adhesion": {"lower Cu | upper MoSi2": {"work_of_adhesion_J_m2": {"r²SCAN": 2.93, "PBEsol": 3.17, "RPBE": 2.26}, "work_functions_of_the_parted_faces_in_r²SCAN_eV": {"lower half": 4.54, "upper half": 4.58}}}, "other_low_forms": [{"r²SCAN_energy_over_the_given_form_J_m2": 0.016, "atoms_added_to_the_lower_and_the_upper_lead's_perfect_face": [0, 0], "r²SCAN_specific_resistance_fOhm_m2": 48.0, "doubts": ["Some of these results are doubtful; see the notes after them."], "notes_on_the_results": {"doubts": ["In r²SCAN: a crystal has few channels. "]}}], "bonds_and_charges_in_r²SCAN": {"lower Cu | upper MoSi2": {"spacing_of_the_two_first_layers_A": 1.52, "their_ranges_of_heights_A": [0.09, 0.03], "pairs_of_the_two_materials": {"Cu-Si": {"shortest_A": 2.27, "within_2.92_A": {"per_nm2": 31.3, "mean_A": 2.38}}, "Cu-Mo": {"shortest_A": 2.82, "within_3.32_A": {"per_nm2": 17.6, "mean_A": 3.03}}}, "atoms_at_the_interface": {"lower Cu": {"Cu": {"atoms": 7, "mean_bader_charge_e": -0.09, "mean_hirshfeld_moment_muB": 0.0}}, "upper MoSi2": {"Si": {"atoms": 5, "mean_bader_charge_e": 0.01, "mean_hirshfeld_moment_muB": 0.0}}}}, "the leads' deeper relaxed planes": {"lower Cu": {"Cu": {"atoms": 24, "mean_bader_charge_e": 0.0, "mean_hirshfeld_moment_muB": 0.0}}, "upper MoSi2": {"Mo": {"atoms": 10, "mean_bader_charge_e": 0.16, "mean_hirshfeld_moment_muB": 0.03}, "Si": {"atoms": 10, "mean_bader_charge_e": -0.06, "mean_hirshfeld_moment_muB": 0.0}}}, "net_bader_charge_e_per_nm2": {"lower Cu": -1.3, "upper MoSi2": 1.3}}, "notes": ["In r²SCAN, PBEsol and LAK: a crystal has few channels. ", "r²SCAN found moments of up to 1.3 μB in the stack and 1.3 μB in the upper half, counting the slab's far faces. The other methods' single points lost them, so those moments may be an artefact of r²SCAN."], "structure": {"about": "The relaxed slab. Its first 24 atoms and its next 15 are perfect crystal, which the lower and the upper lead continue.", "cell_A": [[7.1554, 0.0, 0.0], [0.0, 7.1554, 0.0], [0.0, 0.0, 35.0]], "atoms_A": [["Cu", 5.367, 0.0, 10.073], ["Cu", 0.0, 1.789, 10.073], ["Cu", 1.789, 3.578, 10.073], ["Cu", 3.578, 5.367, 10.073], ["Cu", 0.0, 5.367, 10.073], ["Cu", 1.789, 0.0, 10.073], ["Cu", 3.578, 1.789, 10.073], ["Cu", 5.367, 3.578, 10.073], ["Cu", 3.578, 0.0, 8.286], ["Cu", 5.367, 1.789, 8.286], ["Cu", 0.0, 3.578, 8.286], ["Cu", 1.789, 5.367, 8.286], ["Cu", 5.367, 5.367, 8.286], ["Cu", 0.0, 0.0, 8.286], ["Cu", 1.789, 1.789, 8.286], ["Cu", 3.578, 3.578, 8.286], ["Cu", 1.789, 0.0, 6.5], ["Cu", 3.578, 1.789, 6.5], ["Cu", 5.367, 3.578, 6.5], ["Cu", 0.0, 5.367, 6.5], ["Cu", 3.578, 5.367, 6.5], ["Cu", 5.367, 0.0, 6.5], ["Cu", 0.0, 1.789, 6.5], ["Cu", 1.789, 3.578, 6.5], ["Si", 1.073, 5.724, 25.27], ["Si", 5.367, 0.0, 25.27], ["Si", 2.504, 1.431, 25.27], ["Si", 6.798, 2.862, 25.27], ["Si", 3.936, 4.293, 25.27], ["Si", 1.789, 3.578, 26.603], ["Si", 6.082, 5.009, 26.603], ["Si", 3.22, 6.44, 26.603], ["Si", 0.358, 0.716, 26.603], ["Si", 4.651, 2.147, 26.603], ["Mo", 2.504, 1.431, 27.891], ["Mo", 6.798, 2.862, 27.891], ["Mo", 3.936, 4.293, 27.891], ["Mo", 1.073, 5.724, 27.891], ["Mo", 5.367, 0.0, 27.891], ["Cu", 5.366, 0.002, 17.361], ["Cu", 0.436, 2.252, 17.277], ["Cu", 3.142, 4.903, 17.278], ["Cu", 0.46, 4.935, 17.276], ["Cu", 1.788, 0.0, 17.306], ["Cu", 3.119, 2.219, 17.274], ["Cu", 5.366, 3.577, 17.308], ["Cu", 3.581, 7.138, 15.565], ["Cu", 5.349, 1.786, 15.564], ["Cu", 7.141, 3.584, 15.306], ["Cu", 1.795, 5.386, 15.306], ["Cu", 5.383, 5.37, 15.566], ["Cu", -0.004, 0.018, 15.566], ["Cu", 1.782, 1.77, 15.306], ["Cu", 3.592, 3.572, 15.306], ["Cu", 1.789, 0.0, 13.619], ["Cu", 3.605, 1.75, 13.635], ["Cu", 5.366, 3.578, 13.621], ["Cu", 7.127, 5.406, 13.635], ["Cu", 3.618, 5.394, 13.636], ["Cu", 5.366, 0.0, 13.736], ["Cu", 7.115, 1.761, 13.636], ["Cu", 1.789, 3.578, 13.579], ["Cu", 7.141, 0.002, 11.855], ["Cu", 1.788, 1.778, 11.854], ["Cu", 3.587, 3.577, 11.856], ["Cu", 5.369, 5.381, 11.856], ["Cu", 1.79, 5.377, 11.854], ["Cu", 3.592, -0.002, 11.855], ["Cu", 5.364, 1.775, 11.856], ["Cu", 7.146, 3.579, 11.856], ["Si", 0.162, 0.607, 18.821], ["Si", 4.756, 1.953, 18.825], ["Si", 1.789, 3.577, 18.791], ["Si", 5.974, 5.205, 18.823], ["Si", 3.415, 6.549, 18.821], ["Mo", 1.075, 5.731, 20.042], ["Mo", 5.366, 0.001, 20.185], ["Mo", 2.502, 1.425, 20.042], ["Mo", 6.791, 2.865, 20.043], ["Mo", 3.941, 4.292, 20.043], ["Si", 0.383, 0.743, 21.357], ["Si", 4.623, 2.174, 21.358], ["Si", 1.788, 3.578, 21.327], ["Si", 6.11, 4.983, 21.358], ["Si", 3.194, 6.413, 21.357], ["Si", 1.065, 5.724, 22.663], ["Si", 5.367, 0.0, 22.71], ["Si", 2.513, 1.432, 22.663], ["Si", 6.798, 2.853, 22.663], ["Si", 3.935, 4.303, 22.663], ["Mo", 1.789, 3.578, 23.966], ["Mo", 6.084, 5.002, 23.976], ["Mo", 3.213, 6.438, 23.976], ["Mo", 0.365, 0.717, 23.976], ["Mo", 4.649, 2.154, 23.976]]}, "run_times": ["r²SCAN relaxation of a bulk crystal, in our DFT code (1 atoms): 7 s on 8 vCPUs (AMD EPYC).", "r²SCAN relaxation of a bulk crystal, in our DFT code (3 atoms): 17 s on 16 vCPUs (AMD EPYC).", "r²SCAN relaxation of the bulk crystals on their common plane lattice, in our DFT code (1 atoms): 12 s on 16 vCPUs (AMD EPYC).", "search for the stack's forms with the learned potentials PET-MAD-XS and PET-MAD, 2 runs (95 atoms): 580 to 625 s each on 16 vCPUs (AMD EPYC, Intel Xeon).", "r²SCAN relaxation of the stack, in our DFT code, 6 runs (94 to 96 atoms): 278 to 2,678 s each on 16 vCPUs (AMD EPYC, Intel Xeon).", "r²SCAN single point of a strained bulk crystal, in our DFT code (1 atoms): 14 s on 16 vCPUs (AMD EPYC).", "r²SCAN single point, in our DFT code, 5 runs (40 to 96 atoms): 372 to 1,673 s each on 16 vCPUs (AMD EPYC, Intel Xeon).", "r²SCAN single point, in our DFT code (95 atoms): 45 s on one H100.", "r²SCAN relaxation of one of the parted halves, in our DFT code, 3 runs (40 to 56 atoms): 26 to 194 s each on 16 vCPUs (AMD EPYC, Intel Xeon).", "PBEsol relaxation of a bulk crystal, in our DFT code (1 atoms): 6 s on 8 vCPUs (AMD EPYC).", "PBEsol relaxation of a bulk crystal, in our DFT code (3 atoms): 19 s on 16 vCPUs (AMD EPYC).", "PBEsol single point, in our DFT code, 2 runs (40 to 56 atoms): 79 to 188 s each on 16 vCPUs (AMD EPYC).", "RPBE relaxation of a bulk crystal, in our DFT code (1 atoms): 10 s on 8 vCPUs (AMD EPYC).", "RPBE relaxation of a bulk crystal, in our DFT code (3 atoms): 14 s on 16 vCPUs (AMD EPYC).", "RPBE single point, in our DFT code, 2 runs (40 to 56 atoms): 205 to 513 s each on 16 vCPUs (AMD EPYC, Intel Xeon).", "PBEsol single point, in our DFT code (95 atoms): 22 s on one H100.", "RPBE single point, in our DFT code (95 atoms): 38 s on one H100.", "PBEsol single point of a strained bulk crystal, in our DFT code (1 atoms): 38 s on 16 vCPUs (Intel Xeon).", "RPBE single point of a strained bulk crystal, in our DFT code (1 atoms): 46 s on 16 vCPUs (Intel Xeon).", "r²SCAN transmission in our DFT code, 2 runs (180 to 181 atoms): 73 to 79 s each on one H100.", "PBEsol transmission in our DFT code (180 atoms): 60 s on one H100.", "LAK transmission in our DFT code (180 atoms): 113 s on one H100."]}